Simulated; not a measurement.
{"material": "amorphous Hf₀.₈Si₀.₂O₂ on GaN", "family": "amorphous insulators on GaN and silicon carbide", "design": {"channel": "GaN", "host": "Hf", "guest": "Si", "share": 0.2, "nitrogen": 0}, "what": "one cell of amorphous Hf₀.₈Si₀.₂O₂", "formula": "Hf28O70Si7", "method": "Quenched from the melt with the learned potential PET-MAD, which also gave the vibrations, and relaxed with its cell in r²SCAN (our DFT code). The gap with vibrations is from one snapshot, so its difference from the gap at rest is noisy. A gap is at Γ. It passes over one filled level for every 20 anions, and up to as many empty ones that are spread over fewer than ten atoms. The optical permittivity is from r²SCAN in VASP.", "check_against_measurements": {"summary": "Barriers for holes were compared with 18 photoemission values from three groups, mostly of simple oxides on GaN. A change of insulator within one group's values was 0.63 eV off, against 1.03 eV for predicting no change, but among the metal oxides alone it was hardly better than predicting no change. Barriers for electrons failed the same check (1.6 eV off, no better than no change), and oxynitrides, the interface's own dipole and the other properties are unchecked.", "properties": {"barrier for holes": {"bar": "missed, with an error in a change of 0.63 eV, where 0.5 was allowed and predicting no change gives 1.03", "least_change_taken_as_resolved": "0.65 eV"}}, "failed": {"barrier for electrons": "an error in a change of 1.63 eV, against a bar of 0.50 and 1.60 for predicting no change"}}, "caveats": ["The hybrid's gaps of these glasses can miss those of real films by about 2 eV either way. Silica's is 9.9 eV against a measured 8.9 (Afanas'ev and Stesmans, 2000), and MgO's barriers on GaN are 2.3 eV for holes and 0.1 for electrons, against a measured 1.2 and 2.8 (Supardan and colleagues, 2019)."], "caution": "Some of these results are doubtful; see the notes after them.", "quench_ps": 13.8, "partly_crystallised": false, "density_g_cm3": 6.925, "optical_permittivity_zz": 3.405, "gap_ev": {"r2scan": 4.617, "hse06": 5.696, "dielectric_dependent_pbe0": 6.869, "dielectric_dependent_pbe0_with_vibrations": 6.538}, "cations": {"Hf": {"anions_around": 6.071, "median_bond_angstrom": 2.092}, "Si": {"anions_around": 4.0, "median_bond_angstrom": 1.62}}, "largest_force_left_ev_angstrom": 0.028, "structure_from_learned_potential": {"lattice_angstrom": [[11.621, 0.0, 0.0], [0.0, 11.621, 0.0], [0.0, 0.0, 11.621]], "sites_fractional": [["O", 0.262, 0.9444, 0.3551], ["Hf", 0.1135, 0.112, 0.7047], ["Hf", 0.0744, 0.5751, 0.9773], ["O", 0.2157, 0.6056, 0.6997], ["Hf", 0.1132, 0.7736, 0.7508], ["O", 0.161, 0.2405, 0.1081], ["O", 0.2749, 0.7775, 0.8319], ["Hf", 0.5585, 0.4096, 0.1923], ["O", 0.7617, 0.1875, 0.0363], ["O", 0.4271, 0.4814, 0.5529], ["Hf", 0.7757, 0.5773, 0.084], ["O", 0.2427, 0.8839, 0.5795], ["O", 0.939, 0.6401, 0.0729], ["Hf", 0.8434, 0.5221, 0.4051], ["O", 0.6511, 0.0492, 0.8852], ["O", 0.1477, 0.2553, 0.3383], ["O", 0.3751, 0.2702, 0.4205], ["O", 0.9451, 0.2712, 0.9303], ["O", 0.5039, 0.6845, 0.6774], ["Hf", 0.1106, 0.303, 0.9509], ["O", 0.3176, 0.1071, 0.2301], ["O", 0.5694, 0.3642, 0.0228], ["Hf", 0.3739, 0.6403, 0.7711], ["O", 0.4514, 0.7175, 0.3253], ["O", 0.9512, 0.0708, 0.677], ["O", 0.6681, 0.5785, 0.9338], ["O", 0.2931, 0.3283, 0.7261], ["Si", 0.2054, 0.8534, 0.4452], ["O", 0.7321, 0.9474, 0.7008], ["O", 0.8876, 0.9095, 0.1578], ["O", 0.8614, 0.8927, 0.4857], ["Hf", 0.917, 0.8152, 0.0279], ["Si", 0.3775, 0.3407, 0.8344], ["Si", 0.7233, 0.9402, 0.8434], ["O", 0.0628, 0.2961, 0.663], ["O", 0.1826, 0.4187, 0.5084], ["O", 0.6111, 0.8636, 0.5022], ["O", 0.9069, 0.1841, 0.4739], ["Si", 0.342, 0.9826, 0.6242], ["O", 0.2778, 0.0634, 0.7131], ["Hf", 0.3027, 0.7706, 0.0104], ["O", 0.0935, 0.8297, 0.0067], ["O", 0.3044, 0.314, 0.9506], ["O", 0.4373, 0.6758, 0.9295], ["O", 0.2257, 0.6196, 0.019], ["O", 0.1417, 0.1537, 0.8714], ["Hf", 0.2843, 0.1315, 0.4041], ["Hf", 0.0538, 0.2779, 0.4876], ["O", 0.2821, 0.7703, 0.1962], ["O", 0.5278, 0.4844, 0.3532], ["Hf", 0.3431, 0.4337, 0.4153], ["Hf", 0.83, 0.0335, 0.5725], ["O", 0.9125, 0.2182, 0.2275], ["O", 0.3984, 0.3556, 0.2033], ["Hf", 0.135, 0.9929, 0.9604], ["Si", 0.9621, 0.7929, 0.4902], ["O", 0.0081, 0.7726, 0.6193], ["Hf", 0.1736, 0.4348, 0.6806], ["O", 0.25, 0.725, 0.4202], ["O", 0.6344, 0.8276, 0.8509], ["Hf", 0.5835, 0.7368, 0.9987], ["Si", 0.317, 0.6844, 0.3039], ["O", 0.1126, 0.4492, 0.8542], ["O", 0.4988, 0.272, 0.8267], ["O", 0.2919, 0.5497, 0.2943], ["Hf", 0.5932, 0.1918, 0.9549], ["Hf", 0.8664, 0.0764, 0.1311], ["O", 0.017, 0.6808, 0.8515], ["O", 0.642, 0.4641, 0.6909], ["Hf", 0.5831, 0.8342, 0.6612], ["O", 0.8423, 0.9206, 0.9102], ["O", 0.7425, 0.3821, 0.4622], ["Hf", 0.6086, 0.6585, 0.3148], ["Hf", 0.6534, 0.9473, 0.3572], ["O", 0.466, 0.8314, 0.0821], ["Hf", 0.045, 0.3238, 0.2197], ["Hf", 0.3387, 0.2306, 0.112], ["Hf", 0.7684, 0.2168, 0.363], ["O", 0.7494, 0.7488, 0.0487], ["O", 0.0991, 0.9421, 0.7952], ["O", 0.5101, 0.9784, 0.2829], ["O", 0.9714, 0.4041, 0.367], ["Hf", 0.5996, 0.4712, 0.5291], ["O", 0.772, 0.5499, 0.258], ["O", 0.0151, 0.0628, 0.0511], ["Hf", 0.3685, 0.9376, 0.2054], ["O", 0.6875, 0.6059, 0.4695], ["O", 0.0685, 0.855, 0.423], ["O", 0.7548, 0.0663, 0.2672], ["O", 0.4471, 0.9205, 0.6896], ["Hf", 0.6071, 0.4425, 0.853], ["O", 0.5943, 0.5943, 0.1451], ["O", 0.3867, 0.0509, 0.5139], ["O", 0.4258, 0.4753, 0.8284], ["O", 0.6885, 0.7999, 0.2829], ["O", 0.151, 0.1363, 0.5253], ["O", 0.2825, 0.9537, 0.0429], ["O", 0.0579, 0.429, 0.0803], ["Si", 0.8184, 0.301, 0.9691], ["O", 0.7249, 0.3115, 0.8649], ["O", 0.6983, 0.0989, 0.4737], ["O", 0.6593, 0.2952, 0.256], ["O", 0.9238, 0.6684, 0.4393], ["O", 0.8159, 0.4163, 0.0459], ["O", 0.4664, 0.1388, 0.0479]]}, "structure_after_r2scan": {"lattice_angstrom": [[11.523, 0.027, 0.523], [0.027, 11.309, 0.052], [0.523, 0.052, 11.643]], "sites_fractional": [["O", 0.2751, 0.9482, 0.3465], ["Hf", 0.1006, 0.1016, 0.715], ["Hf", 0.0788, 0.5678, 0.9729], ["O", 0.2186, 0.5939, 0.7105], ["Hf", 0.129, 0.7727, 0.7354], ["O", 0.1999, 0.316, 0.1335], ["O", 0.2842, 0.7726, 0.8207], ["Hf", 0.5756, 0.4191, 0.2035], ["O", 0.7353, 0.1825, 0.0614], ["O", 0.4078, 0.4755, 0.5715], ["Hf", 0.7711, 0.5974, 0.0925], ["O", 0.2383, 0.8743, 0.5745], ["O", 0.9347, 0.6487, 0.0564], ["Hf", 0.8369, 0.538, 0.4138], ["O", 0.6694, 0.0218, 0.8915], ["O", 0.14, 0.2511, 0.3506], ["O", 0.3726, 0.269, 0.4334], ["O", 0.9269, 0.2622, 0.9894], ["O", 0.5136, 0.656, 0.6583], ["Hf", 0.1153, 0.2885, 0.986], ["O", 0.3206, 0.1293, 0.2288], ["O", 0.5333, 0.3403, 0.0397], ["Hf", 0.3768, 0.6246, 0.7719], ["O", 0.4451, 0.7234, 0.3219], ["O", 0.938, 0.0659, 0.6818], ["O", 0.6679, 0.5676, 0.9417], ["O", 0.3069, 0.2931, 0.7219], ["Si", 0.2059, 0.859, 0.4375], ["O", 0.7001, 0.9533, 0.675], ["O", 0.9339, 0.9669, 0.0329], ["O", 0.8581, 0.8917, 0.4964], ["Hf", 0.9241, 0.8056, 0.9563], ["Si", 0.382, 0.307, 0.8293], ["Si", 0.7165, 0.9154, 0.8101], ["O", 0.0649, 0.2925, 0.679], ["O", 0.1842, 0.4163, 0.516], ["O", 0.5958, 0.8397, 0.4599], ["O", 0.8982, 0.1969, 0.4873], ["Si", 0.3392, 0.9724, 0.6177], ["O", 0.2666, 0.0421, 0.7175], ["Hf", 0.2906, 0.7725, 0.0058], ["O", 0.1074, 0.8128, 0.0059], ["O", 0.3045, 0.2703, 0.947], ["O", 0.4406, 0.6619, 0.9228], ["O", 0.2298, 0.6062, 0.0105], ["O", 0.1153, 0.1486, 0.8784], ["Hf", 0.2808, 0.1334, 0.4046], ["Hf", 0.0515, 0.2832, 0.5051], ["O", 0.2877, 0.77, 0.1857], ["O", 0.5342, 0.4986, 0.37], ["Hf", 0.353, 0.436, 0.4135], ["Hf", 0.8277, 0.0437, 0.5694], ["O", 0.9082, 0.2569, 0.2411], ["O", 0.4145, 0.3674, 0.2357], ["Hf", 0.1159, 0.9945, 0.9819], ["Si", 0.9677, 0.7998, 0.4948], ["O", 0.0168, 0.7707, 0.6171], ["Hf", 0.1944, 0.4155, 0.6861], ["O", 0.2332, 0.7232, 0.411], ["O", 0.6225, 0.8055, 0.82], ["Hf", 0.5804, 0.734, 0.9832], ["Si", 0.3146, 0.6858, 0.2949], ["O", 0.1203, 0.4254, 0.8668], ["O", 0.5111, 0.2477, 0.8306], ["O", 0.2902, 0.5468, 0.2923], ["Hf", 0.5942, 0.1627, 0.9592], ["Hf", 0.8915, 0.1162, 0.1226], ["O", 0.0205, 0.6825, 0.8466], ["O", 0.6368, 0.4506, 0.7038], ["Hf", 0.5861, 0.8158, 0.6261], ["O", 0.8438, 0.8681, 0.8245], ["O", 0.7319, 0.3935, 0.4697], ["Hf", 0.609, 0.6852, 0.3324], ["Hf", 0.6595, 0.9608, 0.335], ["O", 0.4645, 0.8452, 0.0548], ["Hf", 0.0525, 0.3511, 0.2432], ["Hf", 0.3656, 0.2587, 0.1167], ["Hf", 0.7691, 0.2329, 0.3729], ["O", 0.7515, 0.7631, 0.0183], ["O", 0.0821, 0.9284, 0.8137], ["O", 0.5244, 0.9898, 0.256], ["O", 0.9771, 0.4234, 0.3921], ["Hf", 0.5833, 0.4921, 0.5538], ["O", 0.7737, 0.5678, 0.2677], ["O", 0.0693, 0.1315, 0.0976], ["Hf", 0.3815, 0.9617, 0.1783], ["O", 0.686, 0.6269, 0.4874], ["O", 0.0693, 0.879, 0.4242], ["O", 0.7951, 0.063, 0.2625], ["O", 0.4441, 0.8958, 0.6653], ["Hf", 0.5973, 0.4334, 0.8676], ["O", 0.5958, 0.611, 0.1568], ["O", 0.385, 0.0471, 0.5078], ["O", 0.4158, 0.4505, 0.834], ["O", 0.7053, 0.8106, 0.2576], ["O", 0.1443, 0.1313, 0.5355], ["O", 0.2693, 0.9604, 0.0397], ["O", 0.0322, 0.4352, 0.0887], ["Si", 0.7938, 0.3048, 0.002], ["O", 0.7256, 0.3115, 0.8862], ["O", 0.6949, 0.0946, 0.4645], ["O", 0.6512, 0.2904, 0.2747], ["O", 0.9314, 0.6777, 0.4383], ["O", 0.7616, 0.4173, 0.0836], ["O", 0.463, 0.1065, 0.0568]]}, "notes_on_the_results": {"known_limit": "Against 12 measured cases on GaN and SiC, ten of this method's conduction edges were within about 0.8 eV, as often high as low. MgO's was about 3 eV too low, and that of an oxide of Al and Ti 1.5 eV too high. So a change in the barrier for electrons between insulators was no better than predicting none. "}, "run_times": ["r²SCAN and HSE06 on the channel's crystal in our DFT code (4 atoms): 11 s on 16 vCPUs (Intel Xeon).", "melt, quench and vibrations of the glass with PET-MAD, 6 runs (105 atoms): 2,193 to 2,435 s each on 4 vCPUs (AMD EPYC).", "r²SCAN relaxation of the glass in our DFT code, 6 runs (105 atoms): 224 to 977 s each on 16 vCPUs (AMD EPYC, Intel Xeon).", "levels of the glass in our DFT code, once with HSE06 and twice with dielectric-dependent PBE0, 6 runs (105 atoms): 405 to 776 s each on 16 vCPUs (AMD EPYC, Intel Xeon).", "melt and quench of the insulator on the channel with PET-MAD, 10 runs (282 atoms): 872 to 2,160 s each on 16 vCPUs (AMD EPYC, Intel Xeon).", "r²SCAN relaxation of the stack in our DFT code, 10 runs (372 atoms): 376 to 1,390 s each on 16 vCPUs (AMD EPYC, Intel Xeon)."]}